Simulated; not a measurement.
{"formula": "NiNb2O6", "space_group": "Pbcn", "property": "relaxed structure and ground state", "method": {"name": "PBE", "program": "dft", "in_general": "The crystal is relaxed with density functional theory in a plane-wave PAW code, using PBE, a GGA functional, with spin. DFT starts from a learned potential's guess (PET-MAD or PET-OMat) where that lies near the starting structure, and from the starting structure too where the guess goes far. A few collinear magnetic orders are tried wherever a moment survives, and the relaxation keeps the starting symmetry unless such an order lowers it. All this is at 0 K, for perfectly ordered crystals, without zero-point energy, spin–orbit coupling, a Hubbard U or long-range dispersion forces."}, "caution": "Some of these results are doubtful; see the notes after them.", "values": {"volume_Å3_per_atom": 11.38, "density_g_per_cm3": 5.52, "formation_energy_eV_per_atom": -2.223, "band_gap_eV": 1.28, "least_direct_gap_eV": 1.29, "magnetic_order": "ferromagnetic", "net_spin_moment_μB_per_formula_unit": 2.0, "largest_atomic_spin_moment_μB": 1.54}, "structure": {"cell": {"a": 14.117, "b": 5.744, "c": 5.051}, "sites": [["Ni", "4c", 0, 0.1504, 0.25], ["Nb", "8d", 0.1587, 0.3189, 0.7458], ["O", "8d", 0.0776, 0.1171, 0.9119], ["O", "8d", 0.0943, 0.3909, 0.4207], ["O", "8d", 0.2443, 0.3752, 0.0764]], "relaxed_in": "PBE", "starting_structure": "a measured one from the Crystallography Open Database", "before_relaxation": {"space_group": "Pbcn", "cell": {"a": 14.032, "b": 5.687, "c": 5.033}, "sites": [["Ni", "4c", 0, 0.1554, 0.25], ["Nb", "8d", 0.1591, 0.319, 0.745], ["O", "8d", 0.079, 0.117, 0.912], ["O", "8d", 0.094, 0.391, 0.425], ["O", "8d", 0.243, 0.378, 0.078]]}}, "measured": ["Measured at an unlisted temperature: a = 14.032 Å, b = 5.687 Å and c = 5.033 Å (Wichmann and Müller-Buschbaum, Zeitschrift für anorganische und allgemeine Chemie, 1983; COD 2002316). The relaxed volume is 2.0% larger. In the measured cell, the relaxed fractional coordinates put every atom within 0.03 Å of its measured place."], "notes_on_the_results": {"notes": ["Relaxed NiNb₂O₆: space group Pbcn, 36 atoms in the primitive cell, 11.38 Å³ per atom, 5.52 g/cm³", "Neighbours: Ni has 6 O (2 at 2.04, 2 at 2.06 and 2 at 2.10 Å) [NiO₆ octahedron, angles 83 to 98°]. Nb has 6 O at 1.83 to 2.30 Å [NbO₆ octahedron, uneven bonds, angles 76 to 106°]. O1 has 1 Nb at 1.83 Å and 2 Ni at 2.04 and 2.06 Å. O2 has 2 Nb at 1.92 and 2.09 Å and 1 Ni at 2.10 Å. O3 has 3 Nb (1 at 1.96, 1 at 2.09 and 1 at 2.30 Å). The shortest Ni–Ni distance is 3.06 Å, Nb–Nb 3.27 Å and Ni–Nb 3.50 Å.", "Formation energy: −2.223 eV per atom, from ferromagnetic fcc Ni (space group Fm-3m), bcc Nb (space group Im-3m) and O₂ molecules.", "Magnetism: undecided, since the lowest states are too close to rank with confidence. One has opposed spins and no net moment, and the results here are for another, which is ferromagnetic, with a net moment of 2.00 μB per formula unit (μ₀M = 0.228 T). The moments within atomic spheres, whose radii are about 0.4 of each atom's shortest bond and so grow with it, are Ni 1.54, O1 0.09, O2 0.04 μB.", "No state is clearly lower than this one, of those found from 12 collinear starts. On the structure relaxed from parallel spins, rougher runs with fewer k-points give the states these energies in meV per Ni, by the share of Ni–Ni pairs that are opposed: none at 3.06 Å, all at 4.74 Å, none at 5.05 Å and half at 7.58 Å, −0.8; none at 3.06 Å, none at 4.74 Å, none at 5.05 Å and all at 7.58 Å, −0.2; none at 3.06 Å, none at 4.74 Å, none at 5.05 Å and half at 7.58 Å, −0.1; parallel, 0; all at 3.06 Å, all at 4.74 Å, none at 5.05 Å and none at 7.58 Å, +2.7. With the full k-points, and relaxed only where that promised a gain, the best other state lies 0.7 meV per Ni lower. That is within these runs' error, and here parallel spins are shown. The gap depends on the order: in PBE and on the same k-points, the other state, with opposed spins and no net moment, has a gap that is 0.07 eV wider. The list leaves out further states, from +1.2 up.", "Band gap (PBE): 1.28 eV, indirect, from a point near k = (0, 0.27, 0.17) to a point near k = (0, 0, 0.17). At their nearest, the two edges' k-points lie 0.29 Å⁻¹ apart. Both edges belong to the minority spin. The least direct gap within one spin is 1.29 eV, at a point near k = (0, 0.13, 0.17). Here k is in the reciprocal axes of the conventional cell."]}, "run_times": {"this_calculation": ["The learned potential PET-OMat, first guess at the structure, which DFT may not use (36 atoms): 10 s on 4 vCPUs (AMD EPYC).", "PBE single point, 9 runs (36 atoms): from 12 s (18 k-points, light settings) to 39 s (24 k-points, spin-polarised) on 4 vCPUs (AMD EPYC), summing to 3.5 min.", "PBE single point, 10 runs (spin-polarised): from 27 s (72 atoms, 8 k-points, light settings) to 2.2 min (72 atoms, 48 k-points) on 16 vCPUs (Intel Xeon), summing to 8.8 min.", "PBE relaxation (36 atoms, 24 k-points, spin-polarised, 7 steps): 31 s on 16 vCPUs (Intel Xeon).", "PBE single point with band energies, 2 runs (36 atoms, 96 k-points, spin-polarised): 30 s (bands at 28 k-points) and 63 s (bands at 50 k-points) on 16 vCPUs (Intel Xeon).", "Together these used 3.1 vCPU-hours."]}}